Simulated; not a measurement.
{"material": "amorphous SiO₂/largely crystalline HfO₂ with an oxide layer of 50% Ca and 50% Y", "family": "dipole layers between amorphous silica and largely crystalline hafnia", "design": {"dopant": "Ca", "codopant": "Y", "share": 50}, "added_cations_1e14_per_cm2": {"Ca": 3.63, "Y": 3.63}, "method": "Learned potentials made this structure. NEP89 quenched the two films, and PET-MAD relaxed them, and then, with every mass set to 25 u, melted the middle of the stack at 5000 K, held it at 3200 K for 4.5 ps, cooled it to 1400 K in 9 ps and then to 100 K, and relaxed it. r²SCAN at 500 eV (PAW, Γ point, dipole correction) then relaxed it for up to 12 steps, towards 0.12 eV/Å. Atoms tagged 0 stayed where the potentials put them, and those tagged 2 moved as one body. The undoped stacks' and crystalline oxides' values were calculated beforehand in the DFT code, with the same PAW files. A threshold shift is the vacuum step of a blank, which is the same stack with a layer of HfO₂, less this stack's.", "check_against_measurements": "This method missed its check: for six elements, differences between mean shifts were 0.32 V off, where 0.25 was allowed and predicting no change gives 0.44. That supports a large change's direction, and not its size. The other quantities are unchecked. No measured shift was compared for Ca. Measured with Y alone, in other stacks: −0.14 V for 0.1 nm of its oxide, and −0.22 V for 0.7 nm (Zheng et al., IEEE Transactions on Electron Devices, 2022).", "limits": "There is no silicon channel, gate metal or fixed charge, and the layer was put at the interface by hand. The potentials have no explicit long-range electrostatics. PET-MAD's energies favour large dipoles more than r²SCAN's do, so it probably exaggerates differences between layers. The slab's free faces can set its gap. The melt's height is fixed by an assumed volume for each oxide, which the added thickness mostly repeats.", "note": "This is one small glass. Its step scatters from glass to glass by 0.6 to 1.2 V, depending on the layer, so only the mean of many is a prediction. A state's shares are as the DFT code divides it among the atoms, and another division would give other shares.", "zero_of_the_shifts": "The blank only adds HfO₂ to HfO₂, which should shift nothing, yet its vacuum step lies 0.26 ± 0.05 V from that of the stack with no layer, for an unknown cause. So the zero of these shifts is unsure by about that much, and those from the blank were mostly more negative than the measured ones.", "threshold_shift_of_all_cells_V": {"mean": -0.735, "standard_error": 0.08, "cells": 128, "mean_from_the_stack_with_no_layer": -0.47}, "r2SCAN": {"vacuum_step_hafnia_less_silica_eV": -0.214, "slab_gap_eV": 4.06, "highest_filled_state_shares": {"Si": 0.0, "O": 0.95, "Hf": 0.05, "Ca": 0.0, "Y": 0.0}, "lowest_empty_state_shares": {"Si": 0.06, "O": 0.61, "Hf": 0.22, "Ca": 0.06, "Y": 0.06}, "threshold_shift_V": -1.312, "largest_force_left_eV_per_angstrom": 0.093, "dopants": {"Ca": {"effective_coordination_number": 4.3, "oxygen_bond_angstrom": 2.304, "share_of_its_oxygens_on_Si": 0.6, "share_of_its_oxygens_on_Hf": 0.47}, "Y": {"effective_coordination_number": 5.06, "oxygen_bond_angstrom": 2.264, "share_of_its_oxygens_on_Si": 0.24, "share_of_its_oxygens_on_Hf": 0.76}}, "Si_O_Si_bridges": 43, "oxygens_on_one_Si": 10, "O_O_bonds": 0}, "structure_from_the_learned_potentials": {"cell_angstrom": [10.5, 10.5, 29.0], "elements": "Si Si O O Si O Si O Si Si O O O O O O Si O O Si O O Si O O O O O Si O O O O Si O O Si Si O O Si O Si Si O O Si Si O O O O O O Si O O O O O O O Si O O Si O Si Si O O Si O O O Hf Hf O Hf Hf O Hf Hf O O O O O O Hf O O O O O O O O O Hf Hf O O O Hf Hf O O O Hf O O O O Hf O Hf O O Hf Hf O Hf Hf Hf Hf O O O O O Hf O Hf O O O O O Hf O O O Hf Ca Y O Ca Ca O O O Y O Y Ca O O O O O Y", "tags": "101011110001111000100001101100000001100111100011101010011100011000010001112212221112122122111221222121121112122221211122121121211122221121211122111111111111111111", "positions_angstrom": [[1.756, 3.383, 13.135], [3.743, 7.962, 6.171], [9.908, 7.271, 13.05], [6.683, 7.696, 8.066], [9.039, 6.903, 11.786], [1.391, 7.974, 9.441], [5.346, 10.071, 13.587], [2.68, 5.609, 9.214], [7.82, 4.75, 7.224], [2.595, 2.684, 7.501], [5.491, 1.182, 6.338], [2.062, 10.477, 11.883], [3.918, 6.664, 14.948], [4.544, 9.528, 14.896], [4.341, 0.981, 10.606], [7.615, 5.301, 8.743], [2.109, 6.927, 8.481], [10.08, 1.79, 8.337], [6.102, 6.958, 10.451], [6.416, 6.373, 8.951], [4.412, 10.348, 8.3], [3.906, 3.559, 7.82], [4.159, 0.345, 6.763], [6.82, 0.129, 13.896], [5.403, 8.854, 12.452], [9.396, 4.462, 7.061], [1.933, 5.51, 16.125], [4.216, 0.7, 13.133], [6.806, 7.455, 6.454], [1.114, 6.364, 7.349], [6.284, 1.548, 8.834], [2.072, 2.208, 8.937], [2.573, 7.153, 5.319], [4.028, 4.717, 8.941], [5.128, 5.672, 8.288], [10.339, 3.799, 9.992], [10.318, 8.309, 9.509], [6.64, 1.864, 7.269], [7.368, 5.939, 6.199], [2.636, 4.557, 13.824], [9.722, 3.999, 11.51], [0.531, 4.233, 12.456], [0.431, 0.107, 11.538], [9.496, 8.738, 6.526], [3.752, 9.564, 5.871], [1.523, 3.654, 6.827], [3.303, 1.078, 11.83], [0.52, 2.385, 9.493], [4.679, 4.167, 10.288], [0.493, 5.216, 5.131], [7.781, 8.022, 11.927], [6.892, 3.44, 6.991], [2.728, 2.566, 12.098], [9.544, 8.254, 8.088], [1.056, 6.641, 5.757], [9.611, 7.13, 10.312], [10.293, 9.66, 10.385], [0.411, 1.567, 10.866], [3.296, 7.754, 7.736], [2.926, 1.389, 6.61], [8.011, 1.134, 6.871], [8.774, 2.837, 12.107], [3.227, 5.223, 15.195], [10.473, 7.84, 5.574], [5.292, 7.533, 5.839], [9.605, 1.288, 6.843], [10.063, 10.273, 6.461], [5.352, 0.367, 9.499], [0.107, 3.94, 6.123], [7.954, 8.522, 5.984], [10.096, 2.412, 5.735], [6.346, 8.4, 11.204], [5.922, 2.209, 15.666], [8.849, 8.811, 18.372], [1.936, 3.97, 22.052], [8.656, 0.468, 23.434], [6.435, 4.255, 15.377], [4.654, 7.474, 21.858], [3.409, 0.471, 23.443], [6.07, 2.22, 22.333], [2.928, 0.665, 19.093], [4.513, 2.469, 17.059], [4.927, 7.95, 16.147], [9.907, 3.973, 21.848], [0.601, 1.975, 20.081], [9.906, 0.471, 21.851], [4.705, 2.224, 23.81], [6.023, 9.275, 20.202], [4.655, 0.474, 21.855], [0.823, 5.721, 22.333], [0.842, 7.684, 18.077], [6.845, 8.881, 16.076], [5.382, 0.77, 17.855], [9.904, 7.472, 21.848], [1.935, 7.472, 22.053], [5.885, 7.518, 18.002], [9.953, 2.223, 23.808], [7.513, 9.222, 23.857], [7.513, 5.716, 23.862], [10.0, 7.399, 19.633], [6.07, 9.221, 22.335], [3.178, 3.41, 18.61], [9.311, 7.697, 15.856], [2.262, 2.221, 23.869], [10.184, 9.355, 16.642], [2.151, 9.259, 18.682], [3.677, 5.908, 19.247], [2.264, 9.221, 23.868], [0.616, 0.189, 17.94], [3.408, 7.471, 23.445], [7.185, 0.47, 22.042], [4.655, 3.978, 21.858], [1.935, 0.471, 22.055], [0.516, 9.152, 20.18], [0.822, 2.22, 22.337], [5.534, 2.215, 20.22], [8.842, 3.741, 17.838], [6.015, 5.755, 20.259], [9.954, 9.217, 23.808], [8.659, 7.467, 23.434], [1.603, 2.052, 18.346], [7.512, 2.218, 23.856], [4.804, 0.344, 19.772], [4.91, 7.458, 19.734], [0.821, 9.22, 22.336], [7.761, 7.284, 17.16], [7.185, 3.971, 22.043], [4.323, 4.223, 15.837], [8.451, 1.861, 18.31], [5.912, 3.819, 17.986], [7.182, 7.468, 22.05], [3.408, 3.97, 23.444], [9.954, 5.718, 23.805], [8.658, 3.968, 23.432], [0.652, 5.889, 20.127], [2.722, 1.736, 16.556], [4.705, 5.721, 23.819], [6.426, 4.293, 13.536], [2.262, 5.721, 23.864], [4.902, 4.171, 19.666], [6.628, 6.205, 15.9], [8.785, 5.91, 18.366], [4.707, 9.223, 23.814], [6.068, 5.718, 22.341], [6.496, 3.939, 11.439], [9.556, 0.48, 19.681], [8.69, 5.298, 11.648], [0.78, 6.987, 14.76], [8.486, 8.976, 13.969], [1.044, 2.274, 14.092], [3.498, 8.914, 20.028], [8.383, 3.605, 15.937], [9.404, 1.849, 13.975], [6.265, 9.675, 10.176], [1.794, 5.44, 18.311], [2.464, 0.308, 14.85], [9.139, 0.237, 15.613], [10.024, 0.049, 12.864], [0.314, 3.64, 17.818], [3.463, 8.572, 17.329], [1.138, 9.121, 15.399], [7.06, 0.541, 16.441]]}, "structure_after_r2SCAN": {"cell_angstrom": [10.5, 10.5, 29.0], "elements": "Si Si O O Si O Si O Si Si O O O O O O Si O O Si O O Si O O O O O Si O O O O Si O O Si Si O O Si O Si Si O O Si Si O O O O O O Si O O O O O O O Si O O Si O Si Si O O Si O O O Hf Hf O Hf Hf O Hf Hf O O O O O O Hf O O O O O O O O O Hf Hf O O O Hf Hf O O O Hf O O O O Hf O Hf O O Hf Hf O Hf Hf Hf Hf O O O O O Hf O Hf O O O O O Hf O O O Hf Ca Y O Ca Ca O O O Y O Y Ca O O O O O Y", "tags": "101011110001111000100001101100000001100111100011101010011100011000010001112212221112122122111221222121121112122221211122121121211122221121211122111111111111111111", "positions_angstrom": [[1.772, 3.222, 13.158], [3.743, 7.962, 6.171], [9.961, 7.169, 12.98], [6.683, 7.696, 8.066], [9.063, 6.805, 11.738], [1.384, 7.964, 9.441], [5.369, 9.884, 13.623], [2.683, 5.611, 9.21], [7.82, 4.75, 7.224], [2.595, 2.684, 7.501], [5.491, 1.182, 6.338], [2.087, 10.332, 11.861], [4.059, 6.331, 14.998], [4.574, 9.264, 14.895], [4.383, 0.902, 10.644], [7.615, 5.301, 8.743], [2.109, 6.927, 8.481], [10.08, 1.79, 8.337], [6.088, 6.934, 10.44], [6.416, 6.373, 8.951], [4.412, 10.348, 8.3], [3.906, 3.559, 7.82], [4.159, 0.345, 6.763], [6.863, -0.118, 13.919], [5.401, 8.742, 12.414], [9.396, 4.462, 7.061], [1.982, 5.206, 16.115], [4.227, 0.519, 13.173], [6.806, 7.455, 6.454], [1.114, 6.364, 7.349], [6.284, 1.548, 8.834], [2.072, 2.208, 8.937], [2.573, 7.153, 5.319], [4.028, 4.717, 8.941], [5.128, 5.672, 8.288], [10.342, 3.713, 10.063], [10.301, 8.246, 9.516], [6.64, 1.864, 7.269], [7.368, 5.939, 6.199], [2.72, 4.352, 13.814], [9.745, 3.898, 11.591], [0.575, 4.154, 12.511], [0.447, 0.0, 11.556], [9.496, 8.738, 6.526], [3.752, 9.564, 5.871], [1.523, 3.654, 6.827], [3.334, 0.93, 11.865], [0.528, 2.327, 9.519], [4.674, 4.156, 10.282], [0.493, 5.216, 5.131], [7.82, 7.943, 11.88], [6.892, 3.44, 6.991], [2.724, 2.403, 12.105], [9.544, 8.254, 8.088], [1.056, 6.641, 5.757], [9.615, 7.006, 10.25], [10.241, 9.557, 10.436], [0.436, 1.441, 10.845], [3.296, 7.754, 7.736], [2.926, 1.389, 6.61], [8.011, 1.134, 6.871], [8.837, 2.725, 12.205], [3.3, 4.927, 15.225], [10.473, 7.84, 5.574], [5.292, 7.533, 5.839], [9.605, 1.288, 6.843], [10.063, 10.273, 6.461], [5.376, 0.336, 9.5], [0.107, 3.94, 6.123], [7.954, 8.522, 5.984], [10.096, 2.412, 5.735], [6.378, 8.36, 11.188], [5.932, 1.817, 15.677], [8.926, 8.382, 18.37], [1.977, 3.49, 22.048], [8.697, -0.011, 23.43], [6.438, 3.864, 15.398], [4.695, 6.995, 21.854], [3.45, -0.009, 23.439], [6.111, 1.741, 22.329], [2.968, 0.225, 19.112], [4.521, 2.034, 17.053], [4.985, 7.674, 16.165], [9.948, 3.493, 21.844], [0.633, 1.52, 20.08], [9.946, -0.008, 21.848], [4.746, 1.744, 23.806], [6.072, 8.811, 20.19], [4.696, -0.005, 21.852], [0.864, 5.241, 22.33], [0.907, 7.235, 18.091], [6.915, 8.547, 16.096], [5.405, 0.35, 17.848], [9.945, 6.992, 21.845], [1.976, 6.993, 22.05], [5.932, 7.102, 17.974], [9.994, 1.744, 23.804], [7.554, 8.742, 23.854], [7.553, 5.237, 23.859], [10.054, 6.938, 19.634], [6.111, 8.741, 22.332], [3.217, 2.953, 18.623], [9.355, 7.328, 15.817], [2.303, 1.742, 23.865], [10.244, 8.956, 16.637], [2.192, 8.822, 18.717], [3.73, 5.46, 19.21], [2.304, 8.742, 23.864], [0.661, -0.246, 17.96], [3.448, 6.991, 23.441], [7.226, -0.009, 22.038], [4.696, 3.499, 21.854], [1.976, -0.009, 22.051], [0.558, 8.688, 20.189], [0.863, 1.741, 22.333], [5.576, 1.747, 20.216], [8.896, 3.314, 17.805], [6.056, 5.293, 20.248], [9.995, 8.738, 23.804], [8.7, 6.988, 23.431], [1.642, 1.609, 18.362], [7.552, 1.739, 23.853], [4.847, -0.116, 19.77], [4.967, 6.993, 19.727], [0.862, 8.74, 22.333], [7.821, 6.893, 17.142], [7.226, 3.491, 22.039], [4.333, 3.857, 15.869], [8.492, 1.432, 18.284], [5.953, 3.375, 17.978], [7.222, 6.989, 22.046], [3.448, 3.491, 23.44], [9.995, 5.239, 23.801], [8.699, 3.489, 23.429], [0.687, 5.422, 20.108], [2.73, 1.297, 16.553], [4.746, 5.242, 23.816], [6.376, 3.894, 13.559], [2.303, 5.242, 23.86], [4.942, 3.71, 19.663], [6.76, 5.786, 15.882], [8.833, 5.457, 18.309], [4.748, 8.744, 23.81], [6.109, 5.239, 22.337], [6.468, 3.825, 11.45], [9.595, 0.017, 19.691], [8.697, 5.198, 11.676], [0.787, 6.625, 14.686], [8.555, 8.779, 13.984], [1.041, 2.136, 14.112], [3.548, 8.448, 20.034], [8.427, 3.122, 15.887], [9.404, 1.68, 14.081], [6.303, 9.642, 10.157], [1.837, 5.004, 18.294], [2.43, -0.035, 14.8], [9.229, -0.114, 15.639], [10.086, -0.072, 12.903], [0.353, 3.196, 17.79], [3.505, 8.223, 17.329], [1.18, 8.733, 15.373], [7.149, 0.225, 16.503]]}, "run_times": ["melt and quench of 2 cells with the learned potential PET-MAD, 64 runs (162 atoms): 2,284 to 5,014 s each on 4 vCPUs (AMD EPYC, Intel Xeon).", "r²SCAN relaxation, 128 runs (162 atoms): 101 to 951 s each on 16 vCPUs (AMD EPYC, Intel Xeon).", "HSE06 single point, 4 runs (162 atoms): 421 to 576 s each on 16 vCPUs (AMD EPYC)."]}